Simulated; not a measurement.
{"formula": "Cu2(PO4)F", "space_group": "C2/c", "property": "a calculation that gave no result", "of": {"calculation": "a search for hops in a learned potential", "settings": {"ion": "F", "by": "interstitial"}}, "method": {"name": "a search for hops in a learned potential, for the crystal as relaxed in r²SCAN", "program": "UPET 0.3.1, and the DFT code"}, "notes": ["The remaining notes are on the crystal's structure and ground state.", "r²SCAN can choose the wrong magnetic order, or give one to a crystal that really has none."], "caution": "The crystal's structure or ground state is in some doubt; see the notes after the results.", "structure": {"cell": {"a": 12.71, "b": 6.179, "c": 10.051, "beta": 119.2}, "sites": [["Cu", "8f", 0.0618, 0.2422, 0.0026], ["Cu", "8f", 0.1524, 0.3832, 0.3489], ["P", "8f", 0.1717, 0.1082, 0.8013], ["O", "8f", 0.0769, 0.0738, 0.6349], ["O", "8f", 0.137, 0.3046, 0.8679], ["O", "8f", 0.1824, 0.0853, 0.402], ["O", "8f", 0.2041, 0.3466, 0.1889], ["F", "8f", 0.0256, 0.3794, 0.4042]], "relaxed_in": "r²SCAN", "starting_structure": "a measured one from the Crystallography Open Database"}, "ground_state": {"method": "r²SCAN", "program": "dft", "energy_above_hull_meV_per_atom": 0, "magnetic_order": "antiferromagnetic"}, "notes_on_the_results": {"notes": ["No barrier is given for interstitial F in all three directions, since the search in the learned potential failed to reach the saddle of a hop that may decide the barrier. So DFT had no sound path to calculate. The search ran in the learned potential PET-OMat, in a supercell of 128 atoms that repeats every 11.7 Å, with the crystal's lattice held. The interstitial and its saddles were then relaxed again in a cell of 256 atoms (12.4 Å), whose energies are given. The potential has no notion of charge. The interstitial can rest in several forms. Form A is spread out, with 4 F atoms off their sites in place of 3, whose sites span 5.24 Å. Form B, which is 0.21 eV higher, is a pair of F atoms 6.64 Å apart that share one F site (2 atoms of O have moved up to 1.6 Å). Form C, which is 0.36 eV higher, is spread out, with 4 F atoms off their sites in place of 3, whose sites span 9.12 Å. Form D, which is 0.32 eV higher, is a pair of F atoms 2.41 Å apart that share one F site. Form E, which is 0.60 eV higher, is at (0.14, 0.69, 0.15), with 1 P at 1.72 Å, 4 O at 2.24 to 2.50 Å and 2 Cu at 2.42 to 2.72 Å. Form F, which is 0.58 eV higher, is at (0.67, 0.47, 0.05), with 2 Cu at 1.90 Å and 6 O at 2.33 to 2.65 Å. Energies are counted from the interstitial's lowest form. The interstitial's lowest hops are one from form A to form A, in which 2 atoms move together, by 1.04 and 1.04 Å, with its saddle at 0.00 eV; one from form A to form A, in which 2 atoms move together, by 0.85 and 0.85 Å, at 0.01 eV; one from form A to form C, in which 3 atoms move together, by 1.22, 1.04 and 0.86 Å, at 0.36 eV; one from form A to form C, in which 7 atoms move together, by 1.68, 1.67, 1.44, 1.34, 1.16, 1.04 and 0.86 Å, at 0.36 eV in the smaller cell; one from form F to form F, of 3.82 Å, at 0.68 eV. A saddle that is given only for the smaller cell couldn't be followed into the larger. Of 80 candidate hops, 32 were followed to a saddle. The search dropped 13 of the 80 beforehand, for lying over about 5 eV halfway or for sliding to another resting place. As the potential relaxes them, without DFT, the hops that it followed to a saddle cross the crystal in all three directions at 0.97 eV, which is at best an upper limit. That figure doesn't count as a value. Halfway along, and roughly relaxed by the potential in the smaller cell, 3 hops whose saddles weren't reached lie at 0.15 eV (though its saddle is probably over 0.37), 0.68 eV and 0.87 eV. The search broke down there, so that is no result. Every barrier, place, length and energy here, but the perfect crystal's, comes from structures that the learned potential relaxed and DFT didn't. Fixed settings of the search for hops, unless a run says otherwise: BFGS relaxes the defect's forms to 0.015 eV/Å or for 150 steps, whichever comes first. Each hop is first relaxed halfway along, in up to 5 of the roomiest ways past the atoms in between. Only hops that may bear on a barrier, and a few more, get a band, by one of those ways. Another way gets one only if its middle lies below that band's top, so a lower way can be missed. A band starts with 5 to 9 images between its ends, and has springs of 1 eV/Å² and the improved tangent. FIRE moves it to 0.3 eV/Å or for 25 steps, and then, with its top image climbing and looser limits for the others, to 0.04 eV/Å or for 80 steps. A band that passes a resting place is split there. A top image that hasn't settled is then moved on its own, by BFGS. A hop is given up if its ends relax to other places, if over 0.12 eV/Å is left on its top image, or if an atom jumps over 2.2 Å between images. In a larger cell BFGS relaxes each form and saddle to 0.01 eV/Å or for 110 steps, with a saddle kept from moving along its unstable mode, or along its band if none is found. It counts as lost there if its fastest atom's distance to one of its 4 nearest neighbours changes by over 0.3 Å. Any band still running 120 minutes into the search is stopped, and so is any relaxation at 180 minutes. Fixed settings of the denser bands in PET-OMat: up to 12 hops that still have no saddle, and may decide the easiest path or the barrier that was asked for, get such bands from two starts, and keep the lower. Those have 7 to 35 images between their ends, whatever number the run has set, and springs of 5 eV/Å². FIRE moves them whole for up to 250 steps, and only then do their top images climb, by BFGS. They are given up 220 minutes into the search, and in this potential the search's other two limits on time are 180 minutes longer than usual. In the supercell the potential has 0.01 eV for the saddle that limits its own easiest path, and on the same structures, with no atom moved, a second potential, MACE-MPA-0, has 0.02 eV.", "The remaining notes are on the crystal's structure and ground state.", "Without a U, the gap in r²SCAN of a compound with moments on an open d shell can be several times too narrow."]}, "run_times": {"this_calculation": ["The learned potential PET-OMat, relaxations and nudged elastic bands for an interstitial's hops, then single points of the smaller cell in MACE-MPA-0 (129 atoms, at least 32 paths, minima and saddles relaxed again with 257 atoms): 4.5 h on 16 vCPUs (AMD EPYC)."]}}